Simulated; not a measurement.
{"formula": "Sr3YCr2O8", "space_group": "P1", "property": "relaxed structure and formation energy", "method": {"name": "r²SCAN+U (U = 1 eV on Cr)", "program": "dft", "known_error": "On oxides and halides with a U in our tests, it missed measured formation enthalpies by 0.03 eV per atom and volumes by 1% on average. Its competing phases and elements may have used one too. Put on one zero, their energies agreed within 0.13 meV per atom in nine of ten, but about one magnetic run in fifty ended in another state."}, "notes": ["A learned potential took the relaxation's first steps, and DFT finished it. No distortion of lower symmetry was looked for, except any that an order of spins or orbitals brings, so the crystal may be unstable against one.", "The hull is built from a list of measured and predicted phases of these elements, in the same method. Most of those were relaxed by a learned potential and then loosely by DFT, which in a few left the potential's cell as it was.", "The energies of the metals with a U, and of O₂, F₂ and Cl₂, each have a shift that is fitted to measured formation enthalpies.", "A label such as Sr1 counts that element's sites, in the structure's order.", "The formation energy is relative to fcc Sr (ferromagnetic in r²SCAN, unlike the real metal; the moments lower that metal by about 8 meV per Sr atom), hcp Y (ferromagnetic in r²SCAN, unlike the real metal; the moments lower that metal by about 40 meV per Y atom), Cr's fitted energy and O₂'s fitted energy.", "Our list of phases has no other structure of this formula, so none was compared.", "Its gap is called direct or indirect in the zone of the magnetic cell, which is twice as large as the crystal's primitive cell and folds its bands.", "In our tests on oxides, the gap in r²SCAN with a U missed measured ones by 0.5 eV on average, and was about as often too wide as too narrow.", "r²SCAN+U can choose the wrong magnetic order, or give one to a crystal that really has none.", "With a U, an order of the d orbitals can distort a crystal far more than it really does."], "caution": "Some of these results are doubtful; see the notes after them.", "values": {"formation_energy_eV_per_atom": -2.978, "energy_above_hull_meV_per_atom": 15, "band_gap_eV": 0.37, "gap_is_direct": false, "least_direct_gap_eV": 0.63, "density_g_per_cm3": 5.4, "volume_Å3_per_atom": 12.83, "magnetic_order": "antiferromagnetic", "kind_of_order_is_decided_in_this_method": false, "net_moment_μB_per_formula_unit": 0.0, "dimensions_of_bonding": 3, "is_polar": true, "nearest_neighbours_Å": {"Cr–O": 1.86, "Y–O": 2.27, "Sr–O": 2.4}, "neighbours": {"Sr1 and Sr2": "9 O at 2.42 to 2.83 Å", "Sr3": "9 O at 2.40 to 2.80 Å", "Y": "9 O (7 at 2.27 to 2.54 and 2 at 3.09 to 3.13 Å) and 2 Cr at 3.07 and 3.09 Å", "Cr1": "6 O at 1.93 to 2.17 Å [CrO₆ octahedron, uneven bonds, angles 85 to 94°]", "Cr2": "6 O at 1.86 to 2.00 Å [CrO₆ octahedron, angles 84 to 94°]", "O1 and O4": "1 Cr at 1.97 to 2.00 Å, 2 Y (1 at 2.32 to 2.36 and 1 at 3.09 to 3.13 Å) and 3 Sr at 2.40 to 2.82 Å", "O2, O3, O6 and O7": "2 Cr at 1.86 to 1.94 Å (167 to 176° apart), 1 Y at 2.45 to 2.54 Å and 3 Sr at 2.57 to 2.80 Å", "O5": "1 Cr at 2.17 Å, 1 Y at 2.27 Å and 4 Sr at 2.65 to 2.83 Å", "O8": "1 Cr at 1.89 Å and 5 Sr at 2.45 to 2.80 Å"}, "shortest_distances_of_other_pairs_Å": {"Sr–Cr": 3.21, "Sr–Y": 3.46, "Sr–Sr": 3.52, "Cr–Cr": 3.78}, "lowest_mixture_of_other_formulas": [{"formula": "Sr2CrO4", "space_group": "Pna2_1", "share_of_atoms": 0.5, "formation_energy_eV_per_atom": -2.801, "structure_is_from": "the Materials Project"}, {"formula": "SrCr2O4", "space_group": "Pmmn", "share_of_atoms": 0.25, "formation_energy_eV_per_atom": -2.66, "structure_is_from": "the Materials Project"}, {"formula": "SrY2O4", "space_group": "Pnma", "share_of_atoms": 0.25, "formation_energy_eV_per_atom": -3.711, "structure_is_from": "the Materials Project"}], "energy_above_that_mixture_meV_per_atom": 15}, "structure": {"cell": {"a": 5.42, "b": 5.421, "c": 6.686, "alpha": 66.14, "beta": 89.57, "gamma": 88.84}, "sites": [["Sr", "1a", 0, 0, 0], ["Sr", "1a", 0.0037, 0.7144, 0.5752], ["Sr", "1a", 0.5031, 0.5035, 0.9953], ["Y", "1a", 0.476, 0.1929, 0.5604], ["Cr", "1a", 0.5024, 0.858, 0.285], ["Cr", "1a", 0.9996, 0.3604, 0.2843], ["O", "1a", 0.0506, 0.1868, 0.6073], ["O", "1a", 0.2512, 0.1206, 0.2735], ["O", "1a", 0.2572, 0.5997, 0.2906], ["O", "1a", 0.4859, 0.7374, 0.6054], ["O", "1a", 0.5169, 0.0322, 0.93], ["O", "1a", 0.7458, 0.5758, 0.3173], ["O", "1a", 0.7468, 0.1077, 0.3], ["O", "1a", 0.9875, 0.5191, 0.976]], "relaxed_in": "r²SCAN+U (U = 1 eV on Cr)", "before_relaxation": {"source": "a guess, made by putting other elements into a known structure and scaling its cell", "space_group": "Amm2", "cell": {"a": 5.303, "b": 5.34, "c": 12.264}, "sites": [["Sr", "2a", 0, 0, 0], ["Sr", "2a", 0, 0, 0.2879], ["Sr", "2b", 0.5, 0, 0.498], ["Y", "2b", 0.5, 0, 0.778], ["Cr", "2a", 0, 0, 0.6431], ["Cr", "2b", 0.5, 0, 0.145], ["O", "2a", 0, 0, 0.4898], ["O", "2a", 0, 0, 0.8007], ["O", "2b", 0.5, 0, 0.3056], ["O", "2b", 0.5, 0, 0.9588], ["O", "8f", 0.2563, 0.2406, 0.6484]]}}, "notes_on_the_results": {"notes": ["The crystal's relaxation began in space group Amm2 with 14 atoms in the primitive cell, and didn't keep that symmetry.", "Through its 9 O, Sr1 shares faces with 5 Sr and 4 Cr, edges with 2 Sr and 2 Y, and corners with 4 Sr, 4 Y and 1 Cr. Through its 9 O, Sr2 shares faces with 1 Sr, 4 Y and 4 Cr, edges with 4 Sr, and corners with 8 Sr and 1 Cr. Through its 9 O, Sr3 shares faces with 4 Sr, 1 Y and 4 Cr, edges with 2 Sr and 2 Y, and corners with 8 Sr and 1 Cr. Through its 9 O, Y shares faces with 5 Sr and 4 Cr, edges with 4 Sr, and corners with 4 Sr, 4 Y and 1 Cr. Through its 6 O, Cr1 shares faces with 6 Sr and 2 Y, and corners with 1 Sr, 1 Y and 4 Cr (Cr–O–Cr 167 to 176°). Through its 6 O, Cr2 shares faces with 6 Sr and 2 Y, and corners with 2 Sr and 4 Cr (Cr–O–Cr 167 to 176°).", "The magnetic order is undecided, since the lowest states are too close to rank with confidence.", "The gap depends on the order: in r²SCAN+U and on the same k-points, another state, with a net moment of 1.0 μB per formula unit, has a gap that is 0.07 eV wider.", "Occupations of the d shells' natural orbitals, out of 1 for each spin, with U = 1 eV on Cr: Cr2, majority 0.98 × 2, 0.42, 0.41, 0.35 and minority 0.33, 0.30, 0.20, 0.16 × 2; Cr1, majority 0.98 × 2, 0.93, 0.32, 0.30 and minority 0.25 × 2, 0.13, 0.12, 0.11.", "The electrons with a U may settle in several states, and this is the lowest that a search found in this cell. The orbitals with a U have less symmetry than the starting structure, and the atoms were free to follow."]}, "run_times": {"relaxation_and_ground_state": ["The learned potential PET-OMat, first guess at the structure, which DFT may not use (14 atoms): 11 s on 4 vCPUs (Intel Xeon).", "r²SCAN+U single point, 11 runs (14 atoms): from 21 s (120 k-points, light settings) to 2.1 min (75 k-points, spin-polarised) on 4 vCPUs (AMD EPYC), summing to 7.8 min.", "r²SCAN+U single point, 74 runs (spin-polarised): from 13 s (14 atoms, 120 k-points, light settings) to 2.1 min (28 atoms, 120 k-points) on 16 vCPUs (AMD EPYC), summing to 47 min.", "r²SCAN+U search for the lowest filling of the orbitals, 4 runs (spin-polarised, light settings): from 2.1 min (28 atoms, 12 k-points) to 7.9 min (14 atoms, 3×3×3 k-mesh) on 4 vCPUs (AMD EPYC), summing to 21 min.", "r²SCAN+U single point (14 atoms, 75 k-points, spin-polarised): 53 s on 4 vCPUs (AMD EPYC).", "r²SCAN+U relaxation, 10 runs (spin-polarised): from 19 s (14 atoms, 120 k-points, 2 steps) to 2.2 min (28 atoms, 60 k-points, 7 steps) on 16 vCPUs (AMD EPYC), summing to 13 min.", "r²SCAN+U single point with band energies, 3 runs (28 atoms, 120 k-points, spin-polarised): from 98 s (bands at 30 k-points) to 3.4 min (bands at 240 k-points) on 16 vCPUs (AMD EPYC), summing to 7.5 min.", "Together these used 20 vCPU-hours."]}}